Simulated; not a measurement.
{"formula": "Y2Ta4Al3N3", "space_group": "C2/c", "property": "relaxed structure and formation energy", "method": {"name": "r²SCAN", "program": "dft", "known_error": "On compounds other than oxides and halides in our tests, it missed measured formation enthalpies by 0.06 eV per atom and volumes by 1.6% on average. Its competing phases and elements may have used any of our builds. Put on one zero, their energies agreed within 0.13 meV per atom in nine of ten, but about one magnetic run in fifty ended in another state."}, "notes": ["A learned potential took the relaxation's first steps, and DFT finished it. No distortion of lower symmetry was looked for, except any that an order of spins or orbitals brings, so the crystal may be unstable against one.", "The values with spin–orbit coupling rest on a further run, with no atom moved. All the others leave it out.", "The hull is built from a list of measured and predicted phases of these elements, in the same method. Most of those were relaxed by a learned potential and then loosely by DFT, which in a few left the potential's cell as it was.", "In our tests the cohesive energies of 22 transition metals missed by 0.4 eV per atom on average, and a compound carries its elements' errors in proportion.", "The states at the Fermi level are averaged over about 0.1 eV.", "A label such as Ta1 counts that element's sites, in the structure's order.", "Our list of phases has no other structure of this formula, so none was compared."], "structure": {"cell": {"a": 9.583, "b": 5.533, "c": 14.285, "beta": 103.24}, "sites": [["Y", "8f", 0.041, 0.0808, 0.8845], ["Ta", "8f", 0.1105, 0.4089, 0.079], ["Ta", "8f", 0.2268, 0.4209, 0.4208], ["Al", "4e", 0, 0.4263, 0.25], ["Al", "8f", 0.2447, 0.1595, 0.251], ["N", "4c", 0.25, 0.25, 0], ["N", "8f", 0.0837, 0.2506, 0.5]], "relaxed_in": "r²SCAN", "before_relaxation": {"source": "a calculated one from the Open Quantum Materials Database", "space_group": "C2/c", "cell": {"a": 9.612, "b": 5.553, "c": 14.298, "beta": 103.28}, "sites": [["Y", "8f", 0.0413, 0.0813, 0.8844], ["Ta", "8f", 0.1104, 0.4089, 0.0796], ["Ta", "8f", 0.2268, 0.4206, 0.4203], ["Al", "4e", 0, 0.4275, 0.25], ["Al", "8f", 0.2441, 0.1584, 0.251], ["N", "4c", 0.25, 0.25, 0], ["N", "8f", 0.0835, 0.2501, 0.5]]}}, "values": {"formation_energy_eV_per_atom": -0.942, "energy_above_hull_meV_per_atom": 134, "cohesive_energy_eV_per_atom": 6.38, "band_gap_eV": 0.0, "states_at_fermi_level_per_eV_per_atom": 0.43, "unenhanced_sommerfeld_coefficient_mJ_per_K2_per_mol_of_atoms": 1.01, "density_g_per_cm3": 9.23, "volume_Å3_per_atom": 15.36, "magnetic_order": "none", "formation_energy_with_spin_orbit_eV_per_atom": -0.943, "band_gap_with_spin_orbit_eV": 0.0, "states_at_fermi_level_with_spin_orbit_per_eV_per_atom": 0.41, "dimensions_of_bonding": 3, "is_polar": false, "nearest_neighbours_Å": {"Ta–N": 2.13, "Y–N": 2.44, "Al–Al": 2.77}, "neighbours": {"Y": "3 N (2 at 2.44 and 1 at 2.47 Å), 8 Ta (2 at 3.17, 4 at 3.26 and 2 at 3.27 Å), 6 Al at 3.25 to 3.44 Å and 2 Y at 3.67 and 3.74 Å", "Ta1 and Ta2": "3 N at 2.13 to 2.18 Å, 3 Al at 2.85 to 2.88 Å, 5 Ta at 2.90 to 3.23 Å and 4 Y at 3.17 to 3.27 Å", "Al1 and Al2": "4 Al at 2.77 Å, 4 Ta at 2.85 to 2.88 Å and 4 Y at 3.25 to 3.44 Å", "N1": "4 Ta at 2.13 Å and 2 Y at 2.47 Å [NTa₄Y₂ octahedron, angles 86 to 94°]", "N2": "4 Ta (2 at 2.13 and 2 at 2.18 Å) and 2 Y at 2.44 Å [NTa₄Y₂ octahedron, angles 83 to 98°]"}, "lowest_mixture_of_other_formulas": [{"formula": "Ta2Al", "space_group": "P4_2/mnm", "share_of_atoms": 0.5, "formation_energy_eV_per_atom": -0.302, "structure_is_from": "the Materials Project"}, {"formula": "YN", "space_group": "Fm-3m", "share_of_atoms": 0.333, "formation_energy_eV_per_atom": -1.959, "structure_is_from": "the Materials Project"}, {"formula": "AlN", "space_group": "P6_3mc", "share_of_atoms": 0.167, "formation_energy_eV_per_atom": -1.631, "structure_is_from": "the Materials Project"}], "energy_above_that_mixture_meV_per_atom": 134}, "notes_on_the_results": {"notes": ["Through its 3 N, Y shares edges with 1 Y and 2 Ta, and corners with 1 Y (Y–N–Y 180°) and 8 Ta. Through its 3 N, each Ta shares edges with 1 Y and 2 Ta, and corners with 4 Y and 5 Ta (Ta–N–Ta 94 to 180°). That count leaves out Al.", "The formation energy is relative to hcp Y (ferromagnetic in r²SCAN, unlike the real metal; the moments lower that metal by about 40 meV per Y atom), bcc Ta, fcc Al and N₂ molecules.", "No lower state came from starting with parallel or opposed spins."]}, "run_times": {"relaxation_and_ground_state": ["The learned potential PET-MAD, first guess at the structure, which DFT may not use (24 atoms): 12 s on 4 vCPUs (Intel Xeon).", "r²SCAN single point (24 atoms, 24 k-points, spin-polarised): 40 s on 4 vCPUs (Intel Xeon).", "r²SCAN single point, 13 runs: from 7 s (24 atoms, 96 k-points, light settings) to 31 s (24 atoms, 90 k-points, spin-polarised, light settings) on 16 vCPUs, summing to 4.5 min.", "r²SCAN relaxation (24 atoms, 120 k-points, 6 steps): 37 s on 16 vCPUs (Intel Xeon).", "r²SCAN single point with band energies (24 atoms, 144 k-points, bands at 164 k-points): 17 s on 16 vCPUs (AMD EPYC).", "r²SCAN single point with density of states (24 atoms, 54 k-points, 432-point k-mesh for the density of states): 27 s on 16 vCPUs (Intel Xeon).", "r²SCAN+SOC single point with density of states (24 atoms, 54 k-points, 432-point k-mesh for the density of states): 2.0 min on 16 vCPUs (AMD EPYC).", "Together these used 2.1 vCPU-hours."]}}